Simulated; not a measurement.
{"formula": "Ba2SnSbS5", "space_group": "Cmc2_1", "property": "Mössbauer parameters", "of": {"nucleus": "121Sb"}, "method": {"name": "r²SCAN+rVV10", "program": "dft", "known_error": "In our tests its isomer shifts missed 16 measured ones by 0.5 mm/s on average, and its quadrupole couplings missed 83 measured ones of various elements, three of them Sb's, by 10% in the median."}, "notes": ["The parameters are for atoms at rest. Velocities are for the γ ray of 37.13 keV. The coupling is eQVzz, for the ground level's tabulated quadrupole moment Q of −543 mb (Stone, IAEA, INDC(NDS)-0833, 2021).", "The isomer shift is against InSb, from the density at the nucleus by a straight line that is fitted to the measured shifts of 16 sites. In our tests that line put InSb itself at +0.47 mm/s, and not at zero. How well it ranks similar crystals hasn't been tested.", "Spin–orbit coupling is left out, which can move the gradients at and beside Sn and Sb. In our tests it moved some heavy elements' by next to nothing, and Bi's in Bi₂Se₃ by over half.", "Where the asymmetry is near 1, the signs and Vzz's axis say little."], "structure": {"cell": {"a": 4.486, "b": 17.929, "c": 12.176}, "sites": [["Ba", "4a", 0, 0.1144, 0], ["Ba", "4a", 0, 0.1277, 0.3821], ["Sn", "4a", 0, 0.4434, 0.237], ["Sb", "4a", 0, 0.2185, 0.6651], ["S", "4a", 0, 0.0365, 0.6538], ["S", "4a", 0, 0.2869, 0.0314], ["S", "4a", 0, 0.3143, 0.3223], ["S", "4a", 0, 0.3535, 0.6884], ["S", "4a", 0, 0.4967, 0.9174]], "relaxed_in": "r²SCAN+rVV10", "starting_structure": "a calculated one from the Alexandria database"}, "values": {"sites": {"Sb": {"isomer_shift_mm_per_s": -7.1, "quadrupole_coupling_mm_per_s": 7.62, "Vzz_1e21_V_per_m2": 17.4, "asymmetry": 0.98}}}, "ground_state": {"method": "r²SCAN+rVV10", "program": "dft", "energy_above_hull_meV_per_atom": 58, "magnetic_order": "none"}, "notes_on_the_results": {"notes": ["At Sb the asymmetry is so near 1 that the quadrupole coupling and Vzz have no sign.", "By Löwdin's projections, Sb's valence shell holds 1.87 s and 2.34 p electrons, of which the p orbital along the axis of Vzz holds 0.72 electrons, and the two across it 0.81 each on average. These counts move charge from anions to cations, so they compare only between sites with like neighbours, and to about 0.03 electron. In our tests an imbalance of under 0.2 electron followed the gradient poorly. In a few test crystals an s electron was worth about −19 mm/s of shift, and a p electron +1."]}, "run_times": {"this_property": ["r²SCAN+rVV10 single point with electric field gradients, 2 runs (18 atoms): 27 s (180 k-points) and 42 s (432 k-points) on 16 vCPUs (AMD EPYC).", "r²SCAN+rVV10 single point (18 atoms, 180 k-points): 41 s on 16 vCPUs (AMD EPYC).", "Together these used 29 vCPU-minutes."]}}